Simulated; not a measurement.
{"formula": "RhSnSb", "space_group": "P2_1/c", "property": "orbital make-up of the electronic states", "method": {"name": "r²SCAN, with Löwdin's projections of the states", "program": "our DFT code", "known_error": "In our tests on 61 crystals, our DFT code and VASP agreed within 0.05 eV on a centre and 1 point on a share nine times in ten, but another choice of orbitals often changes a share by 10 to 60% of itself, and typically moves a centre by 0.1 eV, or by 0.3 for an early metal's d and 0.7 for a metal's p."}, "notes": ["Our DFT code projects the states on free atoms' orbitals, made orthogonal by Löwdin's method, and our own script averages over energy, so counts and shares are approximate.", "A shell's centre is the mean energy of the middle 80% of its filled states, over all its element's atoms, and its marks are the means around their 10% and 90% points. Its count includes its share of the bonds, so a formally empty shell has one too.", "Energies are from the Fermi level, and states are counted down to −12 eV, or −17 for Sn 5s, Sn 5p, Sb 5s and Sb 5p. A shell may have gaps between its marks, so its centre is a mean and needn't be a level. Weight in a distant band can pull a mark far out, and the centre too.", "Densities of states are of both spins, and are converged to about 5%, except beside narrow peaks and in dips. Those at the Fermi level are averaged over about 0.1 eV, so beside a steep edge they take in its tail.", "The rest of the states lies in shells that aren't named, such as most elements' outer s, or in no orbital, as between the atoms. Most metals' empty p shells aren't projected on, so their neighbours' counts and shares take in part of that weight.", "These states are calculated without spin–orbit coupling, which would split Sb 5p and Sn 5p."], "structure": {"cell": {"a": 6.383, "b": 6.645, "c": 6.922, "beta": 117.43}, "sites": [["Rh", "4e", 0.2425, 0.0074, 0.4974], ["Sn", "4e", 0.3449, 0.6486, 0.6908], ["Sb", "4e", 0.1597, 0.1275, 0.8195]], "relaxed_in": "r²SCAN", "starting_structure": "a calculated one from the Alexandria database"}, "values": {"filled_shells": {"Rh 4d": {"electrons_per_atom": 8.4, "centre_eV": -2.62, "lower_mark_eV": -4.6, "upper_mark_eV": -1.2}, "Sn 5s": {"electrons_per_atom": 1.5, "centre_eV": -7.0, "lower_mark_eV": -9.7, "upper_mark_eV": -2.6}, "Sn 5p": {"electrons_per_atom": 2.4, "centre_eV": -3.05, "lower_mark_eV": -8.0, "upper_mark_eV": -0.6}, "Sb 5s": {"electrons_per_atom": 1.6, "centre_eV": -9.39, "lower_mark_eV": -11.1, "upper_mark_eV": -4.2}, "Sb 5p": {"electrons_per_atom": 3.2, "centre_eV": -3.16, "lower_mark_eV": -6.6, "upper_mark_eV": -0.6}}, "states_at_the_fermi_level_per_eV_per_atom": 0.48, "mean_states_per_eV_per_atom_in_ranges_from_the_fermi_level": {"−1.5 to 0 eV": 0.61, "−0.3 to 0 eV": 0.58, "0 to 0.3 eV": 0.36, "0 to 1.5 eV": 0.28}, "shares_at_the_fermi_level_percent": {"Rh 4d": 41, "Sb 5p": 27, "Sn 5p": 23, "Sn 5s": 3, "Sb 5s": 2, "the rest": 3}, "states_at_the_fermi_level_per_eV_per_atom_of_its_element": {"Rh 4d": 0.6, "Sn 5s": 0.046, "Sn 5p": 0.34, "Sb 5s": 0.024, "Sb 5p": 0.39}}, "ground_state": {"method": "r²SCAN", "program": "our DFT code", "energy_above_hull_meV_per_atom": 69, "magnetic_order": "none"}, "notes_on_the_results": {"notes": ["Within 1.5 eV of the Fermi level the density of states, per eV and atom and averaged over about 0.1 eV, is highest (1.13) at the lower end of that range. Within 1.5 eV of the Fermi level it is lowest (0.13) at +1.10 eV."]}, "run_times": {"this_property": ["Our DFT code, r²SCAN single point with density of states (12 atoms, 252 k-points, 1,320-point k-mesh for the density of states): 78 s on 16 vCPUs (Intel Xeon)."]}}